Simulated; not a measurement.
{"formula": "TlAsS2O8", "space_group": "R-3", "property": "band gap", "method": {"name": "HSE06, without phonons or spin–orbit coupling, but for the values that name the coupling", "program": "dft", "known_error": "In our tests on 56 compounds of Tl, Pb or Bi, HSE06 without spin–orbit coupling missed the measured gap by 0.5 eV on average, and was usually too wide."}, "notes": ["The change that spin–orbit coupling makes to the gap is from HSE06 made self-consistent with it.", "In our tests on 16 gaps under 4 eV, HSE06 with the coupling was 0.2 eV narrower than measured on average, and it can be 1 eV narrower in an ionic crystal."], "values": {"band_gap_eV": 5.25, "gap_type": "direct", "valence_top_at": "Γ", "conduction_bottom_at": "Γ", "least_direct_gap_eV": 5.25, "band_gap_with_spin_orbit_eV": 5.09, "least_direct_gap_with_spin_orbit_eV": 5.09}, "structure": {"cell": {"a": 4.907, "c": 24.987}, "sites": [["Tl", "3a", 0, 0, 0], ["As", "3b", 0, 0, 0.5], ["S", "6c", 0, 0, 0.2379], ["O", "6c", 0, 0, 0.2961], ["O", "18f", 0.0132, 0.293, 0.2176]], "relaxed_in": "r²SCAN", "starting_structure": "a calculated one from the Alexandria database"}, "ground_state": {"method": "r²SCAN", "program": "dft", "energy_above_hull_meV_per_atom": 45, "band_gap_eV": 4.39, "band_gap_with_spin_orbit_eV": 4.22, "magnetic_order": "none"}, "run_times": {"this_property": ["HSE06 single point with band energies (12 atoms, 32 k-points, bands at 3 k-points): 9 s on 16 vCPUs (AMD EPYC).", "HSE06 single point (12 atoms, 25 k-points): 6 s on 16 vCPUs (Intel Xeon).", "HSE06+SOC single point (12 atoms, 25 k-points): 38 s on 16 vCPUs (Intel Xeon).", "Together these used 14 vCPU-minutes."]}}